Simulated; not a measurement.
{"formula": "SnSe", "space_group": "R3m", "property": "band gap under pressure", "method": {"name": "r²SCAN+rVV10, from cells of slightly less and more volume with the shape and atoms relaxed, at 0 K", "program": "dft", "known_error": "In our tests of r²SCAN on nine mostly stiff crystals without moments, the gap's dE/d ln V was on average 1.0 eV from the measured one and its dE/dP 7 meV per GPa, though a soft crystal's error per GPa can be many times that."}, "notes": ["The remaining notes are on the crystal's structure and ground state.", "With spin–orbit coupling a gap in r²SCAN+rVV10 is usually too narrow, so it needn't be nearer the real one than the gap without."], "caution": "Some of these results are doubtful; see the notes after them.", "structure": {"cell": {"a": 4.224, "c": 10.494}, "sites": [["Sn", "3a", 0, 0, 0], ["Se", "3a", 0, 0, 0.4836]], "relaxed_in": "r²SCAN+rVV10", "starting_structure": "a calculated one from the Alexandria database"}, "values": {"gap_slope_with_pressure_meV_per_GPa": -85.7, "gap_slope_with_log_volume_eV": 3.16, "least_direct_gap_slope_with_log_volume_eV": null, "hydrostatic_bulk_modulus_GPa": 36.8}, "measured": ["Measured on SnSe (alpha-SnSe, GeS type, orthorhombic Pnma): bulk modulus 31.1 GPa (synchrotron powder XRD in DAC).", "Measured on SnSe (GeS-type orthorhombic (Phase I), Pnma): bulk modulus 39.8 GPa (powder, 300 K, EOS fit to synchrotron XRD P-V data)."], "ground_state": {"method": "r²SCAN+rVV10", "program": "dft", "energy_above_hull_meV_per_atom": 40, "band_gap_eV": 0.17, "band_gap_with_spin_orbit_eV": 0.0, "magnetic_order": "none"}, "notes_on_the_results": {"notes": ["With 1% less and more volume (steps of 0.01 in ln V), and the shape and atoms relaxed, the pressure changes by +0.39 and −0.34 GPa, which is a bulk modulus of 36.8 GPa. Each 1% of volume changes a by 0.16% and c by 0.69%.", "The r²SCAN+rVV10 gap changes by −33 meV when squeezed and by +31 meV when stretched, so dE/d ln V is 3.16 eV and dE/dP is −85.7 meV per GPa.", "The least direct gap changes by −30 meV when squeezed and by +34 meV when stretched. Those make no single slope. The squeezed side alone gives a dE/d ln V of 3.02 eV and the stretched side 3.42, and neither counts as a result.", "Its elastic constants didn't settle whether the structure is mechanically stable, and these results are for it with its symmetry kept.", "Spin–orbit coupling closes the gap in r²SCAN+rVV10, so these values, which leave it out, may be far off.", "The remaining notes are on the crystal's structure and ground state.", "The crystal lies 40 meV per atom above another structure of this formula, one from the Materials Project in space group Pnma.", "In r²SCAN+rVV10, a gap as narrow as this crystal's is often half the real one, or less."]}, "run_times": {"this_property": ["r²SCAN+rVV10 relaxation in a fixed cell, 7 runs (2 atoms, 9×9×9 k-mesh): from 10 s (1 step) to 21 s (3 steps) on 4 vCPUs (AMD EPYC), summing to 95 s.", "r²SCAN+rVV10 single point with band energies, 3 runs (2 atoms, 432 k-points, bands at 252 k-points): 7 to 8 s each on 4 vCPUs (AMD EPYC), summing to 23 s.", "Together these used 7.9 vCPU-minutes."]}}